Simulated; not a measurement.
{"step": "Ir(CH2CHCHCH2)(Cp)* → Ir(Cp)* + CH2CHCHCH2*", "covered_by": "NH*, 14 in the cell, or 7.7 a nm²", "abbreviations": {"Cp": "cyclopentadienyl, C5H5"}, "face": "Ir(211)", "about": "Part of a network of reactions for the thermal atomic layer deposition of Ir on itself. The slab was cut from the crystal at rev-vdW-DF2's lattice (a = 3.859 Å), and is 8.5 Å thick, with its lowest 50% of atoms held. It has (111) terraces three atoms wide, between (100) steps. In rev-vdW-DF2's tests of this slab with Cl, CO and an adatom, a finer k-mesh than the energies' moved an energy of adsorption by up to 0.008 eV (0.4%), a wider cell (where the site was the same) by 0.009 eV (0.5%), and more held layers by 0.02 eV (1.2%), where the percentages are of those energies' mean size.", "method": "Plane-wave PAW DFT in our DFT code. rev-vdW-DF2 made the structures and vibrations, from starts that learned potentials proposed, and r²SCAN+rVV10, optB88-vdW and RPBE are single points on those structures. optB88-vdW is close kin to rev-vdW-DF2, so their agreement shows little. RPBE has no dispersion, so it binds large fragments too weakly, to the slab and to each other. A star marks what is adsorbed. Energies are electronic, with no zero-point energy unless they say so. PET-MAD ran with D3 dispersion. The slab is Ir120, with its lowest 60 atoms held, in a cell of 1.82 nm² by 25 Å, with a dipole correction. Its k-mesh is 2×2 shifted for structures and 2×2 shifted for energies, which are extrapolated from a Gaussian smearing of 0.2 eV. Each energy had a search for lower electronic states. rev-vdW-DF2's also tested for a magnet, and the other methods have spin only where it found one. In a bond or a structure the slab's atoms are marked (s) and the layer's (l), and z is from the slab's highest atom under the layer alone. Atoms count as bonded within 1.22 times the sum of their covalent radii plus 0.1 Å, and hollows of different stacking aren't told apart. Wavenumbers are with the slab held still, so by the reduced mass the stretch of a bond to one of its atoms is too low, by up to about half where that atom is much the lighter. The layer is held still too, so the stretch of a heavy atom's bond to one of its light atoms can be several times too low. The layer's copies are spectators, and whatever the equation names is added to them. Every structure has that same count, which stay whole on the slab but are arranged anew, and its energy is taken against the layer alone, as its own search arranged it, which needn't be the lowest way. What is added can squeeze the spectators into the rest of a small cell, which can cost more than on a wide face at this coverage. Only a metal atom that is added, bare or in a complex, may bond to spectators, and not if one of its ligands is their like. Any other bond to one counts as another species, and so as another step. Whether such a layer would form, or last at a process's temperature, isn't tested here. Each reactant and product is at its lowest found, in a cell of its own with the whole layer. But Ir(CH2CHCHCH2)(Cp)* was sought by landing the free molecule, so a lower form may lie behind a barrier. A path may pass through such a form, and the values still count from the given one.", "the_layer_alone_in_rev-vdW-DF2": {"copies_by_their_bonds": {"N to 2 Ir": 7, "N to 3 Ir": 7}}, "search": "The learned potential PET-MAD began 32 scans, tried tops in 96 further arrangements of the spectators, and refined the lowest. A further search put DFT's top on the clean face among the spectators. DFT tried only the lowest few paths, and a lower one may exist. Moves between sites, of the spectators too, are taken to be faster than the step.", "known_errors": ["Against 15 barriers of small molecules on Ru, Rh, Ir and NiAl, derived from measurements (three are those of functionals that match molecular beams, one of them RPBE), the mean absolute error was 0.41 eV (46% of the mean size) in rev-vdW-DF2, 0.50 (55%) in r²SCAN+rVV10, 0.35 (39%) in optB88-vdW and 0.16 (18%) in RPBE. On average rev-vdW-DF2 put the 7 from the gas 0.56 eV (77%) too low, the 5 splittings on the surface 0.29 eV (31%) too low and the 3 recombinations 0.28 eV (22%) too high. In rev-vdW-DF2, 29 differences between them of over 0.2 eV (0.87 on average) were 58% off, and 86% had the right sign. So rev-vdW-DF2 missed our pass mark (0.2 eV and 25%, with differences under 50% off and 85% right in sign). RPBE met it. Trends between faces are barely tested. No measured case had a halogen, a precursor or a large ligand, or was on Mo or a silicide.", "In all 26 whole reactions that were checked against tabulated enthalpies (of metal halides, carbonyls and RuO₄), all four methods put the way from the gaseous precursor to the film too far uphill, by a mean 1.6 to 1.9 eV a molecule (47% to 57% of the mean size). Their spread doesn't show this error, and how it's shared among the steps is unknown.", "That check is of clean faces. Among spectators only two values were checked, water's binding among O on Ru and CO's barrier to burning among O on Rh (with 0.44 of a layer, against the measured 0.5), and the mean absolute error was 0.18 eV (20% of the mean size) in rev-vdW-DF2, 0.33 (37%) in r²SCAN+rVV10, 0.18 (21%) in optB88-vdW and 0.27 (30%) in RPBE. These are too few for a pass.", "A lower arrangement may exist. A fragment that is no step's reactant has seldom had such a start.", "Of 161 random states and tops on covered faces, a search twice as long from another seed found one lower by over 0.1 eV for 29 (18%), by 1.12 eV at most, and only a higher one for 25. It found one for 1 of the 2 that had none.", "In 14 random cases with no spin in the narrower cells, VASP's r²SCAN+rVV10 gave the saddles' heights over their two ends within 0.008 eV of this program's on average (1.0% of their mean size), and 0.04 eV at worst."], "outcome": "The top is a saddle that was converged on DFT's forces, with a negative curvature along its mode. DFT relaxations from its two sides gave the structures before and after it. Those could stop at 0.05 eV/Å, so either may be a shelf and no true minimum.", "top_above_the_reactants_eV": {"covered": {"rev-vdW-DF2": 0.3, "r²SCAN+rVV10": 0.26, "optB88-vdW": 0.29, "RPBE": 0.32, "range": "0.06 eV, 21% of their mean size (0.04 eV without RPBE)"}, "clean": {"rev-vdW-DF2": 0.16, "r²SCAN+rVV10": 0.16, "optB88-vdW": 0.17, "RPBE": 0.14}}, "top_above_the_free_molecule_eV": {"covered": {"rev-vdW-DF2": -1.65, "r²SCAN+rVV10": -2.22, "optB88-vdW": -1.69, "RPBE": 1.04, "range": "3.26 eV, 198% of their mean size (0.57 eV without RPBE)", "signs": "differ, but only by RPBE's"}, "clean": {"rev-vdW-DF2": -4.3, "r²SCAN+rVV10": -4.94, "optB88-vdW": -4.12, "RPBE": -1.7}}, "rise_of_the_top_from_the_clean_face_eV": {"rev-vdW-DF2": 2.65, "r²SCAN+rVV10": 2.72, "optB88-vdW": 2.44, "RPBE": 2.74, "range": "0.30 eV, 11% of their mean size (0.28 eV without RPBE)", "signs": "agree"}, "rates": {"about": "By transition-state theory, at kT/h over the highest in free energy of the top and the two sides, with no tunnelling, diffusion or count of equivalent paths. Where two fragments meet, a constant is per site, and is to be multiplied by both coverages. The adsorbate's atoms vibrate harmonically on a rigid slab, with imaginary modes and those under 50 cm⁻¹ raised to that, which understates the entropy of what is loosely bound. They leave out the layer's own vibrations and the entropy of its arrangements. The products apart have no energy here, so no rise to them is counted.", "°C": [200, 300, 400], "forward": {"rev-vdW-DF2_zero_point_change_to_the_top_eV": -0.02, "rev-vdW-DF2_prefactor_over_the_top_at_300_°C_per_s": "4.8e+12", "log10_rate_constant_per_s": {"rev-vdW-DF2": [9.7, 10.2, 10.6], "r²SCAN+rVV10": [10.2, 10.6, 11.0], "optB88-vdW": [9.9, 10.4, 10.7], "RPBE": [9.5, 10.1, 10.5], "range": [0.7, 0.5, 0.5], "range_without_RPBE": [0.5, 0.4, 0.4]}}, "from_the_gas": {"about": "Of an ideal gas that is trapped at every collision, and then either leaves or takes this step, on 15 sites a nm². It assumes a free way to where the path begins, which may be a ready hole in the layer, so the real chance may be orders of magnitude lower.", "collisions_per_site_and_s_at_10_Pa": [4600.0, 4200.0, 3800.0], "log10_chance_per_collision_if_the_way_in_is_free": {"rev-vdW-DF2": [0.0, 0.0, 0.0], "r²SCAN+rVV10": [0.0, 0.0, 0.0], "optB88-vdW": [0.0, 0.0, 0.0], "RPBE": [-17.5, -15.4, -13.9], "range": [17.5, 15.4, 13.9], "range_without_RPBE": [0.0, 0.0, 0.0]}}}, "in_rev-vdW-DF2": {"apart": {"Ir(CH2CHCHCH2)(Cp)*": "Ir to 3 Ir; C to 1 Ir (×2)"}, "along_the_path": {"before": {"eV_against_the_top_on_the_structures_mesh": -0.05, "parting_Ir1–C7_Å": 2.28, "bonded": "Ir to 3 Ir; C to 1 Ir (×3)"}, "top": {"eV_against_the_top_on_the_structures_mesh": 0.0, "parting_Ir1–C7_Å": 2.51, "bonded": "Ir to 3 Ir; C to 1 Ir (×4)"}, "after": {"eV_against_the_top_on_the_structures_mesh": -0.28, "parting_Ir1–C7_Å": 3.13, "bonded": "Ir to 3 Ir; C to 1 Ir (×4)"}}, "at_the_top": {"bonds_to_the_slab_Å": {"Ir1–Ir(s)": [2.63, 2.64, 2.79], "C2–Ir(s)": [2.12], "C5–Ir(s)": [2.16], "C7–Ir(s)": [2.42], "C9–Ir(s)": [2.12]}, "own_bonds_Å": {"C2–C5": 1.44, "C5–C7": 1.48, "C7–C9": 1.46, "Ir1–C12": 2.21, "Ir1–C14": 2.19, "C12–C14": 1.43, "Ir1–C16": 2.2, "C14–C16": 1.44, "Ir1–C18": 2.22, "C16–C18": 1.43, "Ir1–C20": 2.23, "C12–C20": 1.44, "C18–C20": 1.43}, "bader_charge_e": -0.03, "bader_charges_e": {"Ir1": 0.29, "C2": -0.1, "C5": -0.07, "C7": -0.08, "C9": -0.12, "C12": -0.1, "C14": -0.07, "C16": -0.09, "C18": -0.09, "C20": -0.1}, "work_function_eV": {"the_layer_alone": 3.64, "with_it": 3.29}, "wavenumbers_cm-1": "99i 47 71 80 93 125 134 148 193 310 319 325 347 366 440 479 522 533 540 549 747 784 790 798 802 814 818 845 874 878 922 924 938 955 978 985 1031 1034 1034 1038 1095 1129 1176 1232 1318 1324 1329 1361 1383 1393 1422 1450 2978 2979 3004 3039 3053 3088 3094 3103 3119 3131 3142", "to_the_nearest_spectators_Å": ["H11–H(l) 2.05", "H19–N(l) 2.34", "C5–N(l) 2.79"], "structure_Å": "Ir1 0.00 0.00 1.49; C2 2.78 3.75 1.67; H3 3.80 3.43 1.46; H4 2.70 4.78 2.04; C5 1.77 2.80 2.06; H6 0.94 3.16 2.69; C7 2.01 1.35 2.17; H8 1.77 0.94 3.15; C9 3.19 0.80 1.52; H10 4.03 1.46 1.30; H11 3.50 -0.17 1.91; C12 0.15 -0.86 3.52; H13 1.09 -0.99 4.05; C14 -0.45 -1.81 2.63; H15 -0.04 -2.78 2.35; C16 -1.69 -1.25 2.15; H17 -2.36 -1.72 1.44; C18 -1.84 0.06 2.73; H19 -2.68 0.72 2.53; C20 -0.71 0.30 3.58; H21 -0.53 1.20 4.17; Ir(s) -0.06 -1.01 -0.94; Ir(s) -0.59 1.55 -0.75; Ir(s) 1.91 0.73 -0.17; Ir(s) 1.48 3.45 0.02; H(l) 5.10 -1.12 1.03; N(l) -4.69 0.91 1.35; N(l) 0.14 4.70 0.82"}}, "notes": ["In RPBE the reactant lies above the free molecule at this structure, so barriers and rates from that state mean little there."], "doubts": ["The barrier to getting through the layer from the gas has no estimate here, and may be what limits this step."], "run_times": ["a search for a fragment's layers with the learned potential PET-MAD (200 atoms): 4,865 s on 16 vCPUs (AMD EPYC).", "anneals by molecular dynamics, and relaxations with a learned potential, and not DFT (148 atoms): 34 s on one shared H100.", "relaxations with a learned potential, and not DFT (148 atoms): 1 s on one shared H100.", "rev-vdW-DF2 relaxation of a slab in our DFT code, 4 runs (148 atoms): 391 to 1,111 s each on 16 vCPUs (AMD EPYC, Intel Xeon).", "rev-vdW-DF2 single point on a slab in our DFT code, with a search for lower electronic states, 3 runs (148 to 169 atoms): 69 to 564 s each on 16 vCPUs (AMD EPYC, Intel Xeon).", "a search for a fragment's poses with the learned potential PET-MAD (141 atoms): 1,799 s on 16 vCPUs (AMD EPYC).", "a search for a step's saddles with the learned potential PET-MAD, 3 runs (141 to 169 atoms): 1,858 to 4,880 s each on 16 vCPUs (Intel Xeon).", "a search for a fragment's poses among spectators with the learned potential PET-MAD (169 atoms): 2,087 s on 16 vCPUs (Intel Xeon).", "rev-vdW-DF2 search for a saddle and its ends in our DFT code, with the learned potential PET-MAD choosing the steps, 3 runs (169 atoms): 2,008 to 3,802 s each on 16 vCPUs (AMD EPYC, Intel Xeon).", "r²SCAN+rVV10 single point on a slab in our DFT code, with a search for lower electronic states, 2 runs (148 to 169 atoms): 323 to 381 s each on 16 vCPUs (AMD EPYC, Intel Xeon).", "optB88-vdW single point on a slab in our DFT code, with a search for lower electronic states, 2 runs (148 to 169 atoms): 103 to 261 s each on 16 vCPUs (Intel Xeon).", "RPBE single point on a slab in our DFT code, with a search for lower electronic states, 2 runs (148 to 169 atoms): 83 to 149 s each on 16 vCPUs (AMD EPYC, Intel Xeon).", "rev-vdW-DF2 force constants of an adsorbate by finite differences in our DFT code, 4 runs (169 atoms): 1,251 to 2,054 s each on 16 vCPUs (AMD EPYC, Intel Xeon)."]}